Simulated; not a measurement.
{"formula": "Sc2RuAg", "space_group": "Fm-3m", "property": "orbital make-up of the electronic states", "method": {"name": "r²SCAN, with Löwdin's projections of the states", "program": "our DFT code", "known_error": "In our tests on 61 crystals, our DFT code and VASP agreed within 0.05 eV on a centre and 1 point on a share nine times in ten, but another choice of orbitals often changes a share by 10 to 60% of itself, and typically moves a centre by 0.1 eV, or by 0.3 for an early metal's d and 0.7 for a metal's p."}, "notes": ["Our DFT code projects the states on free atoms' orbitals, made orthogonal by Löwdin's method, and our own script averages over energy, so counts and shares are approximate.", "A shell's centre is the mean energy of the middle 80% of its filled states, over all its element's atoms, and its marks are the means around their 10% and 90% points. Its count includes its share of the bonds, so a formally empty shell has one too.", "Energies are from the Fermi level, and states are counted down to −12 eV, or −17 for Sc 3d. A shell may have gaps between its marks, so its centre is a mean and needn't be a level. Weight in a distant band can pull a mark far out, and the centre too.", "Densities of states are of both spins, and are converged to about 5%, except beside narrow peaks and in dips. Those at the Fermi level are averaged over about 0.1 eV, so beside a steep edge they take in its tail.", "The rest of the states lies in shells that aren't named, such as most elements' outer s, or in no orbital, as between the atoms. Most metals' empty p shells aren't projected on, so their neighbours' counts and shares take in part of that weight.", "The d shell of Sc is wide enough to take in part of the neighbours' states, so its weight in the filled states and at the Fermi level can be too high."], "values": {"filled_shells": {"Sc 3d": {"electrons_per_atom": 1.8, "centre_eV": -2.01, "lower_mark_eV": -4.9, "upper_mark_eV": -0.4}, "Ru 4d": {"electrons_per_atom": 7.6, "centre_eV": -1.94, "lower_mark_eV": -3.0, "upper_mark_eV": -1.3}, "Ag 4d": {"electrons_per_atom": 9.7, "centre_eV": -5.71, "lower_mark_eV": -5.9, "upper_mark_eV": -5.1}}, "states_at_the_fermi_level_per_eV_per_atom": 0.56, "mean_states_per_eV_per_atom_in_ranges_from_the_fermi_level": {"−1.5 to 0 eV": 0.52, "−0.3 to 0 eV": 0.54, "0 to 0.3 eV": 0.62, "0 to 1.5 eV": 0.7}, "shares_at_the_fermi_level_percent": {"Sc 3d": 50, "Ru 4d": 15, "Ag 4d": 4, "the rest": 31}, "states_at_the_fermi_level_per_eV_per_atom_of_its_element": {"Sc 3d": 0.56, "Ru 4d": 0.35, "Ag 4d": 0.082}}, "structure": {"cell": {"a": 6.582}, "sites": [["Sc", "8c", 0.25, 0.25, 0.25], ["Ru", "4a", 0, 0, 0], ["Ag", "4b", 0.5, 0.5, 0.5]], "relaxed_in": "r²SCAN", "starting_structure": "a calculated one from the Materials Project"}, "ground_state": {"method": "r²SCAN", "program": "our DFT code", "energy_above_hull_meV_per_atom": 80, "magnetic_order": "none"}, "notes_on_the_results": {"notes": ["Within 1.5 eV of the Fermi level the density of states, per eV and atom and averaged over about 0.1 eV, is highest (1.16) at the upper end of that range. Within 1.5 eV of the Fermi level it is lowest (0.27) at −0.50 eV.", "The remaining notes are on the crystal's structure and ground state.", "The crystal lies 80 meV per atom above another structure of this formula, one from OQMD in space group P4/mmm."]}, "run_times": {"this_property": ["Our DFT code, r²SCAN single point with density of states (4 atoms, 9×9×9 k-mesh, 17×17×17 k-mesh for the density of states): 11 s on 4 vCPUs (AMD EPYC)."]}}